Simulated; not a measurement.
{"formula": "AgCrO3F", "space_group": "C2/m", "property": "electric field gradients and quadrupole couplings", "method": {"name": "r²SCAN", "program": "dft", "known_error": "In our tests on 74 crystals, 83 quadrupole couplings of various elements lay typically 10% from the measured ones, and within 25% four times in five, though small ones can be far off."}, "notes": ["The gradients are for atoms at rest. Vzz is the tensor's principal value of largest size. A coupling is the size of eQVzz/h, for the isotope's tabulated quadrupole moment Q (Stone, IAEA, INDC(NDS)-0833, 2021). A site's number counts its element's sites in the structure's order.", "The remaining notes are on the crystal's structure and ground state.", "The gap in r²SCAN is typically 20 to 30% too narrow, by our tests."], "caution": "The crystal's structure or ground state is in some doubt; see the notes after the results.", "values": {"sites": {"Ag": {"Vzz_1e21_V_per_m2": -5.85, "asymmetry": 0.62}, "Cr": {"Vzz_1e21_V_per_m2": 4.26, "asymmetry": 0.14, "isotope": "53Cr", "quadrupole_coupling_size_MHz": 15.5, "highest_NQR_line_MHz": 7.75}, "O1": {"Vzz_1e21_V_per_m2": -3.67, "asymmetry": 0.59, "Vzz_axis": "along b", "isotope": "17O", "quadrupole_coupling_size_MHz": 2.27, "highest_NQR_line_MHz": 0.644}, "O2": {"Vzz_1e21_V_per_m2": -5.19, "asymmetry": 0.29, "Vzz_axis": "at 84° to its shortest bond (to Cr)", "isotope": "17O", "quadrupole_coupling_size_MHz": 3.21, "highest_NQR_line_MHz": 0.948}, "F": {"Vzz_1e21_V_per_m2": 10.2, "asymmetry": 0.07}}}, "structure": {"cell": {"a": 9.501, "b": 7.634, "c": 4.923, "beta": 98.61}, "sites": [["Ag", "4g", 0, 0.2331, 0], ["Cr", "4i", 0.2873, 0, 0.39], ["O", "4i", 0.1197, 0, 0.2633], ["O", "8j", 0.1378, 0.3269, 0.7064], ["F", "4i", 0.3155, 0, 0.7504]], "relaxed_in": "r²SCAN", "starting_structure": "a calculated one from the Open Quantum Materials Database"}, "ground_state": {"method": "r²SCAN", "program": "dft", "energy_above_hull_meV_per_atom": 18, "magnetic_order": "none"}, "notes_on_the_results": {"notes": ["By Löwdin's projections, O1's p orbital along the axis of Vzz holds 1.66 electrons, and the two across it 1.53 each on average; O2's p orbital along the axis of Vzz holds 1.65 electrons, and the two across it 1.52 each on average. These counts move charge from anions to cations, so they compare only between sites with like neighbours, and to about 0.03 electron. In our tests an imbalance of under 0.2 electron followed the gradient poorly.", "The remaining notes are on the crystal's structure and ground state.", "The crystal's relaxation moved far from the starting structure."]}, "run_times": {"this_property": ["r²SCAN single point with electric field gradients (12 atoms, 216 k-points): 12 s on 4 vCPUs (AMD EPYC).", "r²SCAN single point (12 atoms, 216 k-points): 18 s on 4 vCPUs (AMD EPYC).", "Together these used 2.0 vCPU-minutes."]}}